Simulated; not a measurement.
{"formula": "PtGe", "space_group": "Pnma", "property": "relaxed structure and ground state", "method": {"name": "vdW-DF-cx", "program": "VASP 6.6.1", "in_general": "The crystal is relaxed with density functional theory in VASP, a plane-wave PAW code, using vdW-DF-cx, a nonlocal van der Waals functional, with spin. DFT starts from a learned potential's guess (PET-MAD or PET-OMat) where that lies near the starting structure, and from the starting structure too where the guess goes far. A few collinear magnetic orders are tried wherever a moment survives, and the relaxation keeps the starting symmetry unless such an order lowers it. All this is at 0 K, for perfectly ordered crystals, without zero-point energy, spin–orbit coupling or a Hubbard U. VASP gives the energies, forces and stresses, and our own optimiser moves the atoms and the cell, with the stress corrected for the finite cutoff."}, "values": {"volume_Å3_per_atom": 16.28, "density_g_per_cm3": 13.65, "formation_energy_eV_per_atom": -0.481, "band_gap_eV": 0.0, "magnetic_order": "none"}, "structure": {"cell": {"a": 5.76, "b": 3.711, "c": 6.094}, "sites": [["Pt", "4c", -0.0011, 0.25, 0.1914], ["Ge", "4c", 0.3146, 0.25, 0.9116]], "relaxed_in": "vdW-DF-cx", "starting_structure": "a measured one from the Crystallography Open Database", "before_relaxation": {"space_group": "Pnma", "cell": {"a": 5.719, "b": 3.697, "c": 6.084}, "sites": [["Pt", "4c", 0.0005, 0.25, 0.1908], ["Ge", "4c", 0.315, 0.25, 0.91]]}}, "measured": ["Measured at an unlisted temperature: a = 5.719 Å, b = 3.697 Å and c = 6.084 Å (Graeber et al., Acta Crystallographica B 29, 1991, 1973; COD 2107071). The relaxed volume is 1.3% larger. In the measured cell, the relaxed fractional coordinates put every atom within 0.01 Å of its measured place."], "notes_on_the_results": {"notes": ["Relaxed PtGe: space group Pnma, 8 atoms in the primitive cell, 16.28 Å³ per atom, 13.65 g/cm³", "Neighbours: Pt has 6 Ge at 2.49 to 2.66 Å and 4 Pt (2 at 2.97 and 2 at 2.98 Å). Ge has 6 Pt at 2.49 to 2.66 Å. The shortest Ge–Ge distance is 3.03 Å.", "Formation energy: −0.481 eV per atom, from fcc Pt (space group Fm-3m) and Ge (space group Fd-3m).", "Magnetism: no moments. No lower state came from starting with parallel spins.", "Band gap (vdW-DF-cx): none, so it is a metal. Its electrons could fill whole bands, but these overlap the next by at least 1.49 eV. The density of states at the Fermi level, averaged over about 0.1 eV, is 0.26 per eV per atom."]}, "run_times": {"this_calculation": ["VASP, vdW-DF-cx single point, 4 runs (8 atoms): from 30 s (54 k-points, spin-polarised, light settings) to 76 s (180 k-points, spin-polarised, light settings) on 16 vCPUs, summing to 3.4 min.", "The learned potential PET-OMat, finite-difference Hessian to precondition DFT's relaxation, 2 runs (8 atoms): 8 to 10 s each on 4 vCPUs (AMD EPYC).", "VASP, vdW-DF-cx relaxation, 2 runs (8 atoms, 4 steps): 3.0 min (144 k-points) and 4.8 min (350 k-points) on 16 vCPUs (AMD EPYC).", "VASP, vdW-DF-cx single point with band energies (8 atoms, 350 k-points, bands at 176 k-points): 2.1 min on 16 vCPUs (AMD EPYC).", "Together these used 3.6 vCPU-hours."]}}